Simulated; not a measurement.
{"formula": "BaMg9Au2", "space_group": "I4_1/amd", "property": "orbital make-up of the electronic states", "method": {"name": "r²SCAN, with Löwdin's projections of the states", "program": "our DFT code", "known_error": "In our tests on 61 crystals, our DFT code and VASP agreed within 0.05 eV on a centre and 1 point on a share nine times in ten, but another choice of orbitals often changes a share by 10 to 60% of itself, and typically moves a centre by 0.1 eV, or by 0.3 for an early metal's d and 0.7 for a metal's p."}, "notes": ["Our DFT code projects the states on free atoms' orbitals, made orthogonal by Löwdin's method, and our own script averages over energy, so counts and shares are approximate.", "A shell's centre is the mean energy of the middle 80% of its filled states, over all its element's atoms, and its marks are the means around their 10% and 90% points. Its count includes its share of the bonds, so a formally empty shell has one too.", "Energies are from the Fermi level, and states are counted down to −12 eV, or −17 for Ba 5p. A shell may have gaps between its marks, so its centre is a mean and needn't be a level. Weight in a distant band can pull a mark far out, and the centre too.", "Densities of states are of both spins, and are converged to about 5%, except beside narrow peaks and in dips. Those at the Fermi level are averaged over about 0.1 eV, so beside a steep edge they take in its tail.", "The empty d shell of Ba is projected on for the shares, and not for the counts.", "The d shell of Ba is wide enough to take in part of the neighbours' states, so its weight at the Fermi level can be too high.", "These states are calculated without spin–orbit coupling, which would split Au 5d and Ba 5p."], "caution": "Some of these results are doubtful; see the notes after them.", "structure": {"origin_choice": 2, "cell": {"a": 11.986, "c": 7.77}, "sites": [["Ba", "4a", 0, 0.75, 0.125], ["Mg", "4b", 0, 0.25, 0.375], ["Mg", "32i", 0.124, 0.0499, 0.1958], ["Au", "8d", 0, 0, 0.5]], "relaxed_in": "r²SCAN", "starting_structure": "a calculated one from the Alexandria database"}, "values": {"filled_shells": {"Ba 5p": {"electrons_per_atom": 6.0, "centre_eV": -13.9, "lower_mark_eV": -13.9, "upper_mark_eV": -13.9}, "Au 5d": {"electrons_per_atom": 9.8, "centre_eV": -4.93, "lower_mark_eV": -5.3, "upper_mark_eV": -4.4}}, "states_at_the_fermi_level_per_eV_per_atom": 0.48, "mean_states_per_eV_per_atom_in_ranges_from_the_fermi_level": {"−1.5 to 0 eV": 0.43, "−0.3 to 0 eV": 0.58, "0 to 0.3 eV": 0.35, "0 to 1.5 eV": 0.34}, "shares_at_the_fermi_level_percent": {"Ba 5d": 21, "Au 5d": 2, "the rest": 77}, "states_at_the_fermi_level_per_eV_per_atom_of_its_element": {"Ba 5d": 1.21, "Au 5d": 0.045}}, "ground_state": {"method": "r²SCAN", "program": "our DFT code", "energy_above_hull_meV_per_atom": 0, "magnetic_order": "none"}, "notes_on_the_results": {"notes": ["Within 1.5 eV of the Fermi level the density of states, per eV and atom and averaged over about 0.1 eV, is highest (0.61) at −0.15 eV. It stays above half of that from −2.43 to +0.28 eV, which reaches beyond those 1.5 eV. Within 1.5 eV of the Fermi level it is lowest (0.26) at +0.65 eV.", "The rest of the states lies in shells that aren't named, such as most elements' outer s, or in no orbital, as between the atoms. At the Fermi level it is so large that the named shells are a poor description. Most metals' empty p shells aren't projected on, so their neighbours' counts and shares take in part of that weight."]}, "run_times": {"this_property": ["Our DFT code, r²SCAN single point with density of states, 2 runs (24 atoms, 6×6×6 k-mesh, 10×10×10 k-mesh for the density of states): 80 s to 2.0 min each on 16 vCPUs (Intel Xeon).", "Of these, the runs added for the analysis of the shells (methods run: r²SCAN) used 21 vCPU-minutes.", "Of these, the runs added for the analysis of the Fermi level (methods run: r²SCAN) used 32 vCPU-minutes.", "A calculation may also rest on runs that weren't added for it."]}}